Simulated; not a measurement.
{"formula": "KB6", "space_group": "Pm-3m", "property": "relaxed structure and formation energy", "method": {"name": "r²SCAN", "program": "dft", "known_error": "On alloys and other crystals with few anions or none in our tests, it missed measured formation enthalpies by 0.05 eV per atom and volumes by 1.5% on average. Its competing phases and elements may have used one too. Put on one zero, their energies agreed within 0.13 meV per atom in nine of ten, but about one magnetic run in fifty ended in another state."}, "notes": ["A learned potential took the relaxation's first steps, and DFT finished it. No distortion of lower symmetry was looked for, except any that an order of spins or orbitals brings, so the crystal may be unstable against one.", "The hull is built from a list of measured and predicted phases of these elements, in the same method. Most of those were relaxed by a learned potential and then loosely by DFT, which in a few left the potential's cell as it was.", "The states at the Fermi level are averaged over about 0.1 eV.", "The formation energy is relative to bcc K and α-rhombohedral B.", "Our list of phases has no other structure of this formula, so none was compared."], "structure": {"cell": {"a": 4.211}, "sites": [["K", "1a", 0, 0, 0], ["B", "6f", 0.199, 0.5, 0.5]], "relaxed_in": "r²SCAN", "before_relaxation": {"source": "a calculated one from the Materials Project", "space_group": "Pm-3m", "cell": {"a": 4.212}, "sites": [["K", "1a", 0, 0, 0], ["B", "6f", 0.1989, 0.5, 0.5]]}}, "values": {"formation_energy_eV_per_atom": -0.081, "energy_above_hull_meV_per_atom": 0, "cohesive_energy_eV_per_atom": 5.51, "band_gap_eV": 0.0, "states_at_fermi_level_per_eV_per_atom": 0.17, "unenhanced_sommerfeld_coefficient_mJ_per_K2_per_mol_of_atoms": 0.4, "density_g_per_cm3": 2.31, "volume_Å3_per_atom": 10.66, "magnetic_order": "none", "dimensions_of_bonding": 3, "is_polar": false, "nearest_neighbours_Å": {"B–B": 1.68, "K–B": 3.09}, "neighbours": {"K": "24 B at 3.09 Å", "B": "5 B (1 at 1.68 and 4 at 1.79 Å) and 4 K at 3.09 Å"}, "lowest_mixture_of_other_formulas": [{"formula": "K3B20", "space_group": "Cmmm", "share_of_atoms": 0.986, "formation_energy_eV_per_atom": -0.074, "structure_is_by_analogy": true}, {"formula": "K", "share_of_atoms": 0.014}], "energy_above_that_mixture_meV_per_atom": -8}, "measured": ["Measured: density 2.28 g/cm³ (cubic, theoretical density).", "Measured: density 2.29 g/cm³ (CaB6 type, cubic, liquid displacement)."], "notes_on_the_results": {"notes": ["The relaxed crystal is itself among the listed phases, one from the Materials Project, and the Materials Project or the COD lists a sample in its space group.", "No moments survive from a start with parallel spins."]}, "run_times": {"relaxation_and_ground_state": ["r²SCAN single point, 4 runs (7 atoms): from 3 s (500 k-points, light settings) to 4 s (500 k-points, spin-polarised, light settings) on 4 vCPUs (AMD EPYC), summing to 15 s.", "r²SCAN relaxation (7 atoms, 500 k-points, 5 steps): 5 s on 4 vCPUs (AMD EPYC).", "r²SCAN single point with band energies (7 atoms, 686 k-points, bands at 118 k-points): 7 s on 4 vCPUs (AMD EPYC).", "Together these used 1.8 vCPU-minutes."]}}